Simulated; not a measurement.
{"formula": "CaCu5P2", "space_group": "Immm", "property": "electric field gradients and quadrupole couplings", "method": {"name": "r²SCAN", "program": "dft", "known_error": "In our tests on 74 crystals, 83 quadrupole couplings of various elements lay typically 10% from the measured ones, and within 25% four times in five, though small ones can be far off."}, "notes": ["The gradients are for atoms at rest. Vzz is the tensor's principal value of largest size. A coupling is the size of eQVzz/h, for the isotope's tabulated quadrupole moment Q (Stone, IAEA, INDC(NDS)-0833, 2021). A site's number counts its element's sites in the structure's order."], "caution": "Some of these results are doubtful; see the notes after them.", "structure": {"cell": {"a": 3.851, "b": 6.669, "c": 8.88}, "sites": [["Ca", "2a", 0, 0, 0], ["Cu", "2d", 0.5, 0, 0.5], ["Cu", "8l", 0, 0.1826, 0.3505], ["P", "4j", 0.5, 0, 0.2458]], "relaxed_in": "r²SCAN", "starting_structure": "a calculated one from the Alexandria database"}, "values": {"sites": {"Ca": {"Vzz_1e21_V_per_m2": 1.03, "asymmetry": 0.54, "isotope": "43Ca", "quadrupole_coupling_size_MHz": 1.01, "highest_NQR_line_MHz": 0.21}, "Cu1": {"Vzz_1e21_V_per_m2": 4.06, "asymmetry": 0.07, "Vzz_axis": "along b", "isotope": "63Cu", "quadrupole_coupling_size_MHz": 21.6, "highest_NQR_line_MHz": 10.8}, "Cu2": {"Vzz_1e21_V_per_m2": -1.69, "asymmetry": 0.31, "Vzz_axis": "towards a neighbouring Cu", "isotope": "63Cu", "quadrupole_coupling_size_MHz": 9.01, "highest_NQR_line_MHz": 4.57}, "P": {"Vzz_1e21_V_per_m2": -0.27, "asymmetry": 0.51}}}, "ground_state": {"method": "r²SCAN", "program": "dft", "energy_above_hull_meV_per_atom": 61, "magnetic_order": "none"}, "notes_on_the_results": {"notes": ["By Löwdin's projections, Cu1's d orbitals hold 9.74 electrons, and dxy + dx²−y² − (dxz + dyz)/2 − dz² is −0.07, with z along the axis of Vzz; Cu2's d orbitals hold 9.74 electrons, and dxy + dx²−y² − (dxz + dyz)/2 − dz² is +0.05, with z along the axis of Vzz. These counts move charge from anions to cations, so they compare only between sites with like neighbours, and to about 0.03 electron. A positive imbalance makes Vzz more positive, but uneven p orbitals, which aren't counted, often outweigh it.", "At Ca and P, a coarser mesh of k-points may change the gradient by up to a quarter, or by 0.04 × 10²¹ V/m² where it is small."]}, "run_times": {"this_property": ["r²SCAN single point with electric field gradients, 2 runs (8 atoms): 13 s (1,728 k-points) and 23 s (3,456 k-points) on 16 vCPUs (AMD EPYC).", "r²SCAN single point (8 atoms, 864 k-points): 33 s on 4 vCPUs (AMD EPYC).", "Together these used 12 vCPU-minutes."]}}